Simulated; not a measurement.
{"material": "amorphous SiO₂/largely crystalline HfO₂ with an oxide layer of 50% Ba and 50% Bi", "family": "dipole layers between amorphous silica and largely crystalline hafnia", "design": {"dopant": "Ba", "codopant": "Bi", "share": 50}, "added_cations_1e14_per_cm2": {"Ba": 3.63, "Bi": 3.63}, "method": "Learned potentials made this structure. NEP89 quenched the two films, and PET-MAD relaxed them, and then, with every mass set to 25 u, melted the middle of the stack at 5000 K, held it at 3200 K for 4.5 ps, cooled it to 1400 K in 9 ps and then to 100 K, and relaxed it. r²SCAN at 500 eV (PAW, Γ point, dipole correction) then relaxed it for up to 12 steps, towards 0.12 eV/Å. Atoms tagged 0 stayed where the potentials put them, and those tagged 2 moved as one body. The undoped stacks' and crystalline oxides' values were calculated beforehand in the DFT code, with the same PAW files. A threshold shift is the vacuum step of a blank, which is the same stack with a layer of HfO₂, less this stack's.", "check_against_measurements": "This method missed its check: for six elements, differences between mean shifts were 0.32 V off, where 0.25 was allowed and predicting no change gives 0.44. That supports a large change's direction, and not its size. The other quantities are unchecked. No measured shift was compared for Ba. No measured shift was compared for Bi.", "limits": "There is no silicon channel, gate metal or fixed charge, and the layer was put at the interface by hand. The potentials have no explicit long-range electrostatics. PET-MAD's energies favour large dipoles more than r²SCAN's do, so it probably exaggerates differences between layers. The slab's free faces can set its gap. The melt's height is fixed by an assumed volume for each oxide, which the added thickness mostly repeats.", "note": "This is one small glass. Its step scatters from glass to glass by 0.6 to 1.2 V, depending on the layer, so only the mean of many is a prediction. A state's shares are as the DFT code divides it among the atoms, and another division would give other shares.", "zero_of_the_shifts": "The blank only adds HfO₂ to HfO₂, which should shift nothing, yet its vacuum step lies 0.26 ± 0.05 V from that of the stack with no layer, for an unknown cause. So the zero of these shifts is unsure by about that much, and those from the blank were mostly more negative than the measured ones.", "threshold_shift_of_all_cells_V": {"mean": -1.156, "standard_error": 0.077, "cells": 127, "mean_from_the_stack_with_no_layer": -0.893}, "r2SCAN": {"vacuum_step_hafnia_less_silica_eV": 0.095, "slab_gap_eV": 3.492, "highest_filled_state_shares": {"O": 0.95, "Si": 0.0, "Hf": 0.04, "Ba": 0.0, "Bi": 0.0}, "lowest_empty_state_shares": {"O": 0.45, "Si": 0.0, "Hf": 0.07, "Ba": 0.05, "Bi": 0.42}, "threshold_shift_V": -0.863, "largest_force_left_eV_per_angstrom": 0.073, "dopants": {"Ba": {"effective_coordination_number": 5.95, "oxygen_bond_angstrom": 2.754, "share_of_its_oxygens_on_Si": 0.5, "share_of_its_oxygens_on_Hf": 0.55}, "Bi": {"effective_coordination_number": 3.75, "oxygen_bond_angstrom": 2.19, "share_of_its_oxygens_on_Si": 0.2, "share_of_its_oxygens_on_Hf": 0.73}}, "Si_O_Si_bridges": 44, "oxygens_on_one_Si": 8, "O_O_bonds": 0}, "structure_from_the_learned_potentials": {"cell_angstrom": [10.5, 10.5, 30.0], "elements": "O Si Si O O Si Si O O Si O O O O O O Si Si O O O O O Si O O O O O Si O O Si Si Si O O O O O Si O Si O O Si O Si O O O O O O Si Si Si O Si O Si O O O O O Si Si Si O O O O O Hf O O O O O Hf O Hf O Hf O O O O Hf O O O O O Hf O Hf Hf O Hf O O Hf Hf O O O O Hf O O Hf O O Hf Hf O Hf Hf O Hf Hf O O O Hf O O O O Hf O Hf O O Hf Hf O O O O O O O Ba O O Bi O Bi O Ba O Bi Ba Bi O O O O Ba", "tags": "100010010110110111110011000011111010011100101100100110011100101100100111222212212121221211222221122221211212112212211212111111212112211222111111111111111111111111", "positions_angstrom": [[0.373, 2.976, 10.644], [0.858, 0.258, 6.657], [0.683, 7.931, 6.309], [0.767, 7.976, 7.94], [6.377, 1.423, 9.671], [5.648, 7.048, 6.564], [1.409, 3.101, 6.722], [4.79, 7.138, 15.206], [6.904, 7.275, 5.512], [2.734, 0.001, 10.941], [9.838, 7.979, 14.562], [8.52, 2.298, 8.185], [4.284, 10.474, 10.5], [5.213, 2.143, 11.885], [2.857, 6.079, 8.029], [8.541, 10.284, 14.653], [2.294, 10.378, 14.146], [5.53, 0.899, 10.951], [9.877, 9.596, 12.389], [1.982, 9.24, 10.241], [10.346, 3.455, 6.464], [1.143, 9.414, 5.775], [2.144, 6.736, 15.581], [9.449, 8.695, 11.142], [4.306, 6.373, 5.908], [8.108, 4.556, 6.963], [7.948, 8.412, 7.596], [8.141, 2.042, 5.712], [10.189, 7.248, 11.047], [7.538, 2.523, 9.472], [9.37, 4.921, 11.303], [3.059, 6.681, 10.553], [4.097, 6.694, 11.827], [8.178, 8.204, 5.976], [6.425, 8.832, 11.144], [1.36, 10.481, 8.18], [1.685, 6.778, 5.781], [2.36, 1.502, 10.463], [6.36, 9.192, 9.578], [0.712, 10.211, 14.513], [8.206, 0.493, 6.265], [6.148, 6.028, 7.712], [9.603, 3.324, 11.559], [6.993, 0.261, 7.36], [3.153, 9.112, 14.729], [9.788, 9.482, 14.048], [1.627, 2.932, 8.309], [8.802, 3.104, 6.788], [9.927, 9.401, 9.75], [5.395, 8.51, 7.293], [6.852, 3.969, 9.214], [8.34, 2.51, 10.896], [4.798, 5.262, 11.969], [9.749, 0.4, 6.779], [2.838, 5.842, 6.435], [1.765, 2.86, 9.884], [9.803, 5.952, 10.135], [8.558, 6.015, 9.092], [6.639, 9.308, 8.028], [1.596, 1.596, 6.089], [3.291, 7.47, 14.723], [2.412, 4.269, 6.149], [5.244, 7.856, 11.64], [6.394, 10.316, 11.87], [9.667, 7.594, 5.786], [8.064, 9.692, 5.27], [2.367, 5.655, 9.522], [0.899, 9.18, 9.03], [7.376, 5.182, 8.28], [0.73, 5.593, 9.45], [3.135, 7.006, 13.127], [2.74, 4.159, 10.148], [4.602, 6.54, 22.918], [4.272, 8.289, 24.729], [3.123, 10.04, 24.303], [7.08, 4.79, 24.683], [8.458, 5.185, 20.255], [9.525, 8.293, 24.726], [7.123, 10.043, 22.724], [8.21, 8.237, 20.075], [0.459, 1.29, 23.197], [2.125, 3.846, 15.644], [5.716, 4.789, 23.205], [3.469, 0.136, 20.411], [3.126, 3.04, 24.301], [1.828, 4.795, 24.679], [6.411, 4.63, 16.443], [7.129, 6.534, 22.722], [3.805, 5.214, 17.629], [8.55, 10.169, 20.08], [4.599, 3.04, 22.91], [4.598, 10.043, 22.919], [9.85, 6.544, 22.913], [1.827, 1.29, 24.669], [9.524, 4.795, 24.73], [3.655, 1.539, 19.051], [0.947, 3.612, 18.178], [8.379, 6.54, 24.306], [5.714, 1.292, 23.208], [9.522, 1.286, 24.725], [8.378, 3.041, 24.311], [3.42, 6.007, 20.402], [1.874, 3.044, 22.717], [0.904, 3.144, 20.171], [4.504, 8.958, 19.558], [7.129, 3.041, 22.725], [2.743, 1.263, 14.819], [9.85, 3.044, 22.921], [10.394, 10.099, 19.385], [7.85, 3.278, 20.598], [9.844, 10.04, 22.908], [7.083, 8.29, 24.675], [7.133, 6.631, 20.585], [1.874, 10.037, 22.716], [1.878, 6.54, 22.717], [4.506, 4.658, 19.6], [6.76, 1.454, 18.23], [4.268, 1.295, 24.729], [1.608, 5.273, 17.089], [3.126, 6.539, 24.304], [0.946, 6.492, 18.565], [5.475, 6.438, 17.026], [1.595, 6.654, 20.444], [5.166, 2.824, 18.643], [0.672, 4.891, 21.049], [0.536, 8.248, 21.174], [0.465, 4.794, 23.202], [6.056, 5.984, 18.974], [1.831, 8.292, 24.673], [7.705, 3.176, 18.561], [9.538, 2.441, 20.285], [8.377, 10.039, 24.305], [7.08, 1.294, 24.684], [1.5, 9.938, 20.594], [5.633, 8.159, 20.995], [4.27, 4.786, 24.724], [0.463, 8.294, 23.198], [5.712, 8.291, 23.205], [5.944, 4.644, 21.089], [5.142, 0.18, 18.492], [3.017, 3.204, 19.991], [10.208, 5.412, 16.295], [1.049, 1.318, 21.11], [4.862, 8.169, 17.803], [7.426, 7.108, 16.856], [6.261, 9.436, 15.868], [7.902, 8.238, 11.356], [7.994, 10.35, 18.187], [8.337, 5.122, 17.544], [2.342, 1.195, 17.686], [3.89, 3.532, 12.75], [5.36, 3.516, 14.141], [0.176, 5.775, 13.845], [6.385, 1.599, 16.229], [4.83, 3.196, 16.153], [7.499, 1.956, 13.757], [1.154, 2.101, 16.221], [2.588, 8.429, 19.665], [7.121, 1.247, 20.357], [2.535, 10.393, 12.528], [9.706, 3.122, 13.114], [9.917, 8.324, 17.273]]}, "structure_after_r2SCAN": {"cell_angstrom": [10.5, 10.5, 30.0], "elements": "O Si Si O O Si Si O O Si O O O O O O Si Si O O O O O Si O O O O O Si O O Si Si Si O O O O O Si O Si O O Si O Si O O O O O O Si Si Si O Si O Si O O O O O Si Si Si O O O O O Hf O O O O O Hf O Hf O Hf O O O O Hf O O O O O Hf O Hf Hf O Hf O O Hf Hf O O O O Hf O O Hf O O Hf Hf O Hf Hf O Hf Hf O O O Hf O O O O Hf O Hf O O Hf Hf O O O O O O O Ba O O Bi O Bi O Ba O Bi Ba Bi O O O O Ba", "tags": "100010010110110111110011000011111010011100101100100110011100101100100111222212212121221211222221122221211212112212211212111111212112211222111111111111111111111111", "positions_angstrom": [[0.369, 3.012, 10.591], [0.858, 0.258, 6.657], [0.683, 7.931, 6.309], [0.767, 7.976, 7.94], [6.424, 1.419, 9.686], [5.648, 7.048, 6.564], [1.409, 3.101, 6.722], [5.055, 7.191, 15.2], [6.904, 7.275, 5.512], [2.779, -0.021, 10.884], [10.152, 7.954, 14.498], [8.52, 2.298, 8.185], [4.298, 10.503, 10.338], [5.124, 2.15, 11.833], [2.857, 6.079, 8.029], [8.788, 10.246, 14.626], [2.526, 10.399, 14.08], [5.499, 0.92, 10.922], [10.081, 9.617, 12.368], [2.001, 9.215, 10.214], [10.346, 3.455, 6.464], [1.143, 9.414, 5.775], [2.428, 6.848, 15.669], [9.517, 8.736, 11.163], [4.306, 6.373, 5.908], [8.108, 4.556, 6.963], [7.948, 8.412, 7.596], [8.141, 2.042, 5.712], [10.196, 7.273, 11.023], [7.558, 2.537, 9.489], [9.391, 4.948, 11.314], [3.094, 6.656, 10.591], [4.167, 6.673, 11.848], [8.178, 8.204, 5.976], [6.462, 8.855, 11.156], [1.36, 10.481, 8.18], [1.685, 6.778, 5.781], [2.31, 1.474, 10.483], [6.427, 9.178, 9.582], [0.961, 10.218, 14.51], [8.206, 0.493, 6.265], [6.148, 6.028, 7.712], [9.644, 3.36, 11.554], [6.993, 0.261, 7.36], [3.426, 9.19, 14.723], [10.05, 9.468, 14.026], [1.627, 2.932, 8.309], [8.802, 3.104, 6.788], [9.935, 9.43, 9.743], [5.395, 8.51, 7.293], [6.852, 3.969, 9.214], [8.369, 2.54, 10.905], [4.835, 5.238, 12.021], [9.749, 0.4, 6.779], [2.838, 5.842, 6.435], [1.78, 2.854, 9.886], [9.815, 5.967, 10.138], [8.566, 6.008, 9.09], [6.639, 9.308, 8.028], [1.596, 1.596, 6.089], [3.55, 7.546, 14.748], [2.412, 4.269, 6.149], [5.313, 7.824, 11.595], [6.326, 10.333, 11.872], [9.667, 7.594, 5.786], [8.064, 9.692, 5.27], [2.393, 5.649, 9.541], [0.899, 9.18, 9.03], [7.376, 5.182, 8.28], [0.754, 5.619, 9.468], [3.276, 7.047, 13.179], [2.754, 4.148, 10.148], [5.109, 6.612, 22.932], [4.779, 8.362, 24.742], [3.63, 10.112, 24.316], [7.588, 4.862, 24.696], [8.93, 5.282, 20.209], [10.032, 8.365, 24.74], [7.631, 10.116, 22.737], [8.694, 8.264, 20.002], [0.967, 1.362, 23.21], [2.545, 3.945, 15.565], [6.224, 4.861, 23.218], [3.942, 0.208, 20.334], [3.634, 3.112, 24.314], [2.336, 4.868, 24.692], [6.851, 4.73, 16.384], [7.636, 6.606, 22.735], [4.248, 5.242, 17.634], [9.085, 10.181, 20.033], [5.107, 3.112, 22.923], [5.105, 10.115, 22.932], [10.358, 6.616, 22.927], [2.334, 1.362, 24.682], [10.031, 4.868, 24.743], [4.242, 1.593, 18.979], [1.579, 3.621, 18.221], [8.887, 6.612, 24.32], [6.222, 1.364, 23.221], [10.029, 1.358, 24.738], [8.885, 3.113, 24.325], [3.875, 5.986, 20.419], [2.381, 3.116, 22.73], [1.509, 3.212, 20.258], [5.0, 9.032, 19.568], [7.637, 3.113, 22.738], [2.987, 1.341, 14.612], [10.357, 3.116, 22.934], [10.933, 10.148, 19.35], [8.394, 3.358, 20.586], [10.351, 10.112, 22.922], [7.59, 8.362, 24.688], [7.592, 6.693, 20.596], [2.381, 10.109, 22.729], [2.386, 6.612, 22.73], [5.011, 4.706, 19.613], [7.351, 1.519, 18.194], [4.776, 1.367, 24.742], [2.06, 5.328, 17.136], [3.633, 6.611, 24.318], [1.421, 6.555, 18.582], [5.873, 6.534, 16.994], [2.072, 6.721, 20.475], [5.768, 2.883, 18.672], [1.174, 4.962, 21.073], [1.003, 8.323, 21.182], [0.972, 4.866, 23.215], [6.517, 6.062, 18.941], [2.338, 8.364, 24.687], [8.314, 3.242, 18.494], [10.11, 2.654, 20.28], [8.885, 10.112, 24.318], [7.587, 1.366, 24.697], [2.003, 9.995, 20.619], [6.13, 8.231, 20.987], [4.778, 4.858, 24.737], [0.971, 8.366, 23.212], [6.219, 8.364, 23.218], [6.453, 4.733, 21.085], [5.747, 0.221, 18.52], [3.606, 3.18, 20.022], [10.625, 5.329, 16.357], [1.512, 1.365, 21.129], [5.2, 8.228, 17.8], [7.749, 7.262, 16.78], [6.561, 9.522, 15.908], [7.961, 8.364, 11.444], [8.55, 10.399, 18.137], [8.733, 5.231, 17.592], [3.083, 1.309, 17.468], [3.965, 3.522, 12.93], [5.607, 3.469, 14.112], [0.483, 5.715, 13.903], [6.855, 1.695, 16.226], [5.302, 3.287, 16.198], [7.671, 1.861, 13.678], [1.641, 2.192, 16.247], [3.114, 8.449, 19.774], [7.753, 1.308, 20.308], [2.712, 10.294, 12.467], [9.808, 3.128, 13.1], [10.348, 8.372, 17.212]]}, "run_times": ["melt and quench of 2 cells with the learned potential PET-MAD, 64 runs (162 atoms): 2,281 to 5,493 s each on 4 vCPUs (AMD EPYC, Intel Xeon).", "r²SCAN relaxation, 128 runs (162 atoms): 98 to 1,058 s each on 16 vCPUs (AMD EPYC, Intel Xeon).", "HSE06 single point, 4 runs (162 atoms): 398 to 1,083 s each on 16 vCPUs (AMD EPYC, Intel Xeon)."]}